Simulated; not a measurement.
{"formula": "CuRu3O12", "space_group": "R3c", "property": "band gap", "method": {"name": "HSE06, without phonons or spin–orbit coupling", "program": "dft", "known_error": "We have no test on such magnets, and in our tests on 44 magnetic insulators of 3d metals HSE06 missed the measured gap by 0.7 eV on average."}, "notes": ["In our tests on eight semiconductors of Ru or Ir, HSE06's gaps were 0.3 eV wider than measured on average, and r²SCAN's were the nearer in six.", "An atomic sphere holds only a third to three quarters of a 4d or 5d ion's spin.", "Coordinates of k are in the reciprocal axes of the conventional cell.", "The remaining notes are on the crystal's structure and ground state.", "r²SCAN binds monovalent Cu in oxides too weakly against divalent Cu and the metal, by about 0.1 eV for each Cu atom in our test against measurement. So it makes Cu₂O unstable against CuO and Cu, though the real one is stable.", "r²SCAN can choose the wrong magnetic order, or give one to a crystal that really has none."], "caution": "Some of these results are doubtful; see the notes after them.", "values": {"band_gap_eV": 0.24, "gap_type": "direct", "valence_top_at": "zone-boundary point k = (0, 0.5, 1)", "conduction_bottom_at": "zone-boundary point k = (0, 0.5, 1)", "least_direct_gap_eV": 0.24, "sizes_of_the_largest_moments_within_atomic_spheres_μB": {"Cu": 0.54, "Ru": 0.22, "O": 0.11}}, "structure": {"cell": {"a": 8.558, "c": 27.471}, "sites": [["Cu", "6a", 0, 0, 0], ["Ru", "18b", 0.0222, 0.4043, 0.254], ["O", "18b", 0.1158, 0.2298, 0.5386], ["O", "18b", 0.1399, 0.3739, 0.8983], ["O", "18b", 0.1954, 0.4246, 0.2883], ["O", "18b", 0.235, 0.4459, 0.6226]], "relaxed_in": "r²SCAN", "starting_structure": "a calculated one from the Alexandria database"}, "ground_state": {"method": "r²SCAN", "program": "dft", "energy_above_hull_meV_per_atom": 103, "band_gap_eV": 0.06, "magnetic_order": "ferrimagnetic", "kind_of_order_is_decided_in_this_method": false}, "notes_on_the_results": {"notes": ["Both edges belong to the majority spin.", "HSE06 can hold up moments and open a false gap in a compound of a 4d or 5d metal that is really a metal, as many ruthenates and molybdates are.", "The remaining notes are on the crystal's structure and ground state.", "The magnetic order is undecided, since the lowest states are too close to rank with confidence."]}, "run_times": {"this_property": ["HSE06 single point with band energies, 3 runs (32 atoms, 16 k-points, spin-polarised): from 84 s (bands at 2 k-points) to 2.3 min (bands at 6 k-points) on 32 vCPUs (AMD EPYC), summing to 5.8 min.", "PBEsol+U single point, 2 runs (32 atoms, 9 k-points, spin-polarised): 22 to 24 s each on 4 vCPUs (AMD EPYC).", "PBEsol+U search for the lowest filling of the orbitals (32 atoms, 9 k-points, spin-polarised, light settings): 3.1 min on 4 vCPUs (AMD EPYC).", "HSE06 single point with band energies (32 atoms, 16 k-points, bands at 2 k-points, spin-polarised): 8.8 min on 32 vCPUs (AMD EPYC).", "Together these used 8.0 vCPU-hours."]}}